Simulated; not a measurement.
{"formula": "LaLuO3", "space_group": "R-3c", "property": "phonon spectrum", "method": {"name": "harmonic phonons by finite displacements in r²SCAN", "program": "Our DFT code for the forces and phonopy 4.13 for the interpolation, with our own scripts for the force constants and sums", "known_error": "In our tests of r²SCAN, 11 of 136 crystals with a measured structure had an imaginary mode, and in 7 crystals whose lowest mode was at 20i to 73i cm⁻¹, VASP's lay within 9 cm⁻¹ of it."}, "notes": ["The force constants are from frozen waves at 4 distinct wavevectors, on a superlattice that is at least 11 Å across.", "The LO–TO splitting is from Born charges and ε∞ found by perturbation theory in our DFT code with r²SCAN.", "The zone's boundary is listed only where a wave doubles the cell.", "The dispersion's lines are in the reciprocal axes of the conventional cell, and run from Γ up to the wave that doubles the primitive cell. A point with * is interpolated, which is least sure for the lowest branches, and can make a real mode imaginary. At ζ = 0 the longitudinal modes have their shift for that direction.", "A negative frequency is an imaginary one.", "Wavevectors q are in the reciprocal axes of the conventional cell.", "The remaining notes are on the crystal's structure and ground state.", "The gap in r²SCAN is typically 20 to 30% too narrow, by our tests."], "caution": "Some of these results are doubtful; see the notes after them.", "structure": {"cell": {"a": 5.962, "c": 14.367}, "sites": [["La", "6a", 0, 0, 0.25], ["Lu", "6b", 0, 0, 0], ["O", "18e", 0.3905, 0, 0.25]], "relaxed_in": "r²SCAN", "starting_structure": "a calculated one from the Open Quantum Materials Database"}, "values": {"has_imaginary_modes": true, "most_imaginary_frequency_cm-1": -106, "most_imaginary_at": "Γ", "highest_frequency_cm-1": 663, "optical_frequencies_at_gamma_cm-1": [-106, -36, -36, -31, -22, -22, 156, 156, 172, 176, 191, 191, 204, 204, 305, 305, 313, 405, 405, 415, 453, 454, 497, 497, 521, 521, 663], "frequencies_at_zone_boundary_cm-1": {"q = (0, 1/2, 1)": [-67, -50, 46, 70, 83, 98, 102, 113, 115, 125, 141, 146, 168, 172, 199, 226, 240, 245, 354, 358, 370, 374, 448, 464, 488, 499, 502, 520, 626, 648], "q = (1/2, 0, 1/2)": [-63, -63, -47, -47, 74, 74, 79, 79, 116, 116, 150, 150, 179, 179, 203, 203, 258, 258, 336, 336, 373, 373, 486, 486, 503, 503, 507, 507, 637, 637], "q = (0, 0, 3/2)": [39, 39, 39, 39, 60, 60, 141, 141, 153, 153, 153, 153, 184, 184, 184, 184, 290, 290, 367, 367, 367, 367, 439, 439, 503, 503, 503, 503, 624, 624]}, "dispersion_cm-1": {"(ζ, 0, 0)": {"ζ = 0": [-106, -36, -36, -31, -22, 0, 0, 0, 83, 156, 157, 172, 176, 191, 194, 204, 204, 305, 313, 405, 405, 415, 453, 454, 466, 497, 521, 521, 613, 663], "ζ = 3/4*": [-45, -44, 51, 59, 73, 82, 87, 109, 119, 127, 154, 172, 181, 191, 202, 206, 228, 288, 335, 359, 361, 384, 455, 478, 490, 501, 506, 507, 618, 644], "ζ = 3/2": [-67, -50, 46, 70, 83, 98, 102, 113, 115, 125, 141, 146, 168, 172, 199, 226, 240, 245, 354, 358, 370, 374, 448, 464, 488, 499, 502, 520, 626, 648]}, "(ζ, ζ, 0)": {"ζ = 0": [-106, -36, -36, -31, -22, 0, 0, 0, 83, 156, 157, 172, 176, 191, 194, 204, 204, 305, 313, 405, 405, 415, 453, 454, 466, 497, 521, 521, 613, 663], "ζ = 1/3*": [-67, -52, -37, 56, 65, 87, 97, 97, 109, 117, 139, 145, 185, 190, 210, 219, 231, 238, 344, 349, 372, 374, 470, 472, 499, 502, 505, 507, 639, 639], "ζ = 1/2": [-67, -50, 46, 70, 83, 98, 102, 113, 115, 125, 141, 146, 168, 172, 199, 226, 240, 245, 354, 358, 370, 374, 448, 464, 488, 499, 502, 520, 626, 648]}, "(0, 0, ζ)": {"ζ = 0": [-36, -36, -31, -22, -22, 0, 0, 0, 121, 156, 156, 172, 191, 191, 204, 204, 288, 305, 305, 313, 405, 405, 415, 454, 497, 497, 521, 521, 564, 663], "ζ = 1/2*": [-62, -62, -29, 31, 31, 56, 85, 85, 116, 156, 156, 169, 189, 189, 202, 202, 287, 309, 315, 315, 401, 401, 420, 451, 495, 495, 520, 520, 572, 659], "ζ = 3/4*": [-56, -56, -22, 43, 43, 79, 109, 109, 109, 158, 158, 166, 184, 184, 200, 200, 286, 305, 326, 326, 396, 396, 425, 449, 495, 495, 517, 517, 583, 654], "ζ = 3/2": [39, 39, 39, 39, 60, 60, 141, 141, 153, 153, 153, 153, 184, 184, 184, 184, 290, 290, 367, 367, 367, 367, 439, 439, 503, 503, 503, 503, 624, 624]}}, "density_of_states": {"bin_width_cm-1": 40, "percent_of_modes": [2, 8, 11, 10, 9, 8, 3, 1, 6, 7, 0, 5, 14, 0, 0, 4, 3], "percent_imaginary": 8.8}, "mean_frequency_cm-1": null, "zero_point_energy_meV_per_atom": null, "vibrational_entropy_J_per_K_mol_atoms": null, "isochoric_heat_capacity_J_per_K_mol_atoms": null}, "ground_state": {"method": "r²SCAN", "program": "our DFT code", "energy_above_hull_meV_per_atom": 45, "magnetic_order": "none"}, "notes_on_the_results": {"notes": ["There are imaginary modes at 3 of the 4 wavevectors that were calculated. The lowest calculated mode is 106i cm⁻¹ at Γ. It has 57% of its kinetic energy on O and 39% on La, and moves the atoms mostly along c. O moves furthest. So the crystal would distort at 0 K, unless zero-point motion prevents it. Heat can make such a structure stable, which harmonic phonons can't show.", "The optical frequencies at Γ are without the shift of the longitudinal modes, which takes none above the highest.", "The sums over the modes don't count as values, since they need every mode to be real. With every imaginary mode, which is 8.8% of all, taken as a real one of the same size, the sums over the zone give a mean frequency of 267 cm⁻¹, a zero-point energy of 49.7 meV per atom, and at 298 K an entropy of 28.9 and a heat capacity of 20.9 J/(K·mol of atoms). The lowest gap in the spectrum runs from 522 to 564 cm⁻¹.", "The remaining notes are on the crystal's structure and ground state.", "The crystal lies 45 meV per atom above another structure of this formula, one from the Materials Project in space group Pnma."]}, "run_times": {"this_property": ["Our DFT code, r²SCAN single point, 30 runs: from 10 s (10 atoms, 4×4×4 k-mesh) to 33 s (20 atoms, 32 k-points) on 4 vCPUs (AMD EPYC), summing to 12 min.", "Our DFT code, r²SCAN DFPT permittivity and Born charges with their ground state (10 atoms, 4×4×4 k-mesh, further k-points of its own for the field's response): 23 s on 4 vCPUs (AMD EPYC).", "phonopy, phonon spectrum and thermal properties from given force constants (10 atoms): 3 s on 4 vCPUs (AMD EPYC).", "phonopy, phonon density of states from given force constants (10 atoms): 2 s on 4 vCPUs (AMD EPYC).", "phonopy, phonon dispersion from given force constants (10 atoms): 2 s on 4 vCPUs (AMD EPYC).", "Together these used 52 vCPU-minutes."]}}